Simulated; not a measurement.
{"formula": "Bi4GeTe7", "space_group": "P-3m1", "property": "relaxed structure and ground state", "method": {"name": "r²SCAN", "program": "ABINIT 10.8.3", "in_general": "The crystal is relaxed with density functional theory in ABINIT, a plane-wave PAW code, using r²SCAN, a meta-GGA functional, with spin. DFT starts from a learned potential's guess (PET-MAD or PET-OMat) where that lies near the starting structure, and from the starting structure too where the guess goes far. A few collinear magnetic orders are tried wherever a moment survives, and the relaxation keeps the starting symmetry unless such an order lowers it. All this is at 0 K, for perfectly ordered crystals, without zero-point energy, spin–orbit coupling, a Hubbard U or long-range dispersion forces. ABINIT's PAW files are the JTH set, which was made with PBE.", "caveats": ["Spin–orbit coupling, which is left out, may narrow or close this gap. In our tests on 266 insulators with bismuth, pooled over methods from PBE and r²SCAN to hybrids and G₀W₀, it took 0.45 eV off the gap in the median, and up to 1.7.", "The real crystal has Ge and Bi partly mixed. This is an ordered model of it."]}, "structure": {"cell": {"a": 4.385, "c": 25.048}, "sites": [["Bi", "2d", "1/3", "2/3", 0.1495], ["Bi", "2d", "1/3", "2/3", 0.4176], ["Ge", "1a", 0, 0, 0], ["Te", "1b", 0, 0, 0.5], ["Te", "2c", 0, 0, 0.2183], ["Te", "2d", "1/3", "2/3", 0.6513], ["Te", "2d", "1/3", "2/3", 0.934]], "relaxed_in": "r²SCAN", "starting_structure": "a calculated one from the Materials Project", "before_relaxation": {"space_group": "P-3m1", "cell": {"a": 4.383, "c": 24.914}, "sites": [["Bi", "2d", "1/3", "2/3", 0.1505], ["Bi", "2d", "1/3", "2/3", 0.4173], ["Ge", "1a", 0, 0, 0], ["Te", "1b", 0, 0, 0.5], ["Te", "2c", 0, 0, 0.2199], ["Te", "2d", "1/3", "2/3", 0.652], ["Te", "2d", "1/3", "2/3", 0.9335]]}}, "values": {"volume_Å3_per_atom": 34.76, "density_g_per_cm3": 7.17, "formation_energy_eV_per_atom": -0.228, "band_gap_eV": 0.96, "least_direct_gap_eV": 0.96, "magnetic_order": "none"}, "notes_on_the_results": {"notes": ["Relaxed Bi₄GeTe₇: space group P-3m1, 12 atoms in the primitive cell, 34.76 Å³ per atom, 7.17 g/cm³", "Neighbours: Bi1 and Bi2 have 6 Te at 3.06 to 3.28 Å [BiTe₆ octahedron, angles 84 to 92°]. Ge has 6 Te at 3.02 Å [GeTe₆ octahedron]. Te1 has 6 Bi at 3.27 Å. Te2 and Te3 have 3 Bi at 3.06 Å. Te4 has 3 Ge at 3.02 Å and 3 Bi at 3.28 Å.", "The strongest bonds, judged by their lengths, form layers, and the shortest contact between those is Te–Te at 4.13 Å.", "Formation energy: −0.228 eV per atom, from rhombohedral Bi (space group R-3m), Ge (space group Fd-3m) and trigonal Te (space group P3_121).", "Magnetism: no moments survive from a start with parallel spins.", "Band gap (r²SCAN): 0.96 eV, direct, at A. Spin–orbit coupling, which is left out, may narrow or close this gap. In our tests on 266 insulators with bismuth, pooled over methods from PBE and r²SCAN to hybrids and G₀W₀, it took 0.45 eV off the gap in the median, and up to 1.7."]}, "run_times": {"this_calculation": ["ABINIT, r²SCAN single point (12 atoms, 25 k-points, spin-polarised, light settings): 4.8 min on 16 vCPUs (AMD EPYC).", "The learned potential PET-OMat, finite-difference Hessian to precondition DFT's relaxation, 2 runs (12 atoms): 8 to 11 s each on 4 vCPUs (AMD EPYC).", "ABINIT, r²SCAN relaxation, 2 runs (12 atoms): 15 min (25 k-points, 4 steps) and 25 min (98 k-points, 3 steps) on 16 vCPUs (AMD EPYC).", "ABINIT, r²SCAN single point with band energies (12 atoms, 98 k-points, bands at 52 k-points): 7.1 min on 16 vCPUs (Intel Xeon).", "Together these used 14 vCPU-hours."]}}